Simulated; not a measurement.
{"formula": "Ti5Pd6Cu", "space_group": "Immm", "property": "Bader charges", "method": {"name": "r²SCAN, with Bader's analysis of the density", "program": "our DFT code", "known_error": "In our tests on over 100 crystals, our DFT code's and VASP's mean charges of an element differed by 0.01 e in the median, and by about 0.3 e at most, in perchlorates, where our DFT code's match a calculation with all the electrons."}, "notes": ["Sites are numbered by element in the order of the structure's list, and are given only where an element's atoms differ by 0.05 e or more.", "A Bader charge is not an oxidation state: in a salt it's usually smaller, and in an alloy it also counts how the atoms share the space.", "Our own script averages the atoms' charges, and gives any maximum of the density on a bond between two like atoms of a non-metal or metalloid to those atoms.", "Electrons between the atoms, as in an electride, count as an atom's unless the density has a maximum there.", "The remaining notes are on the crystal's structure and ground state.", "r²SCAN can give a metal moments that are too large, or that the real one lacks, and can choose the wrong order."], "caution": "The crystal's structure or ground state is in some doubt; see the notes after the results.", "structure": {"cell": {"a": 3.974, "b": 7.557, "c": 11.987}, "sites": [["Ti", "2a", 0, 0, 0], ["Ti", "4i", 0, 0, 0.3354], ["Ti", "4j", 0.5, 0, 0.162], ["Pd", "4h", 0, 0.2408, 0.5], ["Pd", "8l", 0, 0.2551, 0.167], ["Cu", "2d", 0.5, 0, 0.5]], "relaxed_in": "r²SCAN", "starting_structure": "a calculated one from the Alexandria database"}, "values": {"mean_charges_e": {"Ti": 1.32, "Pd": -1.08, "Cu": -0.1}, "charges_of_unlike_sites_e": {"Ti1": 1.22, "Ti2": 1.43, "Ti3": 1.25, "Pd1": -1.01, "Pd2": -1.11}, "mean_basin_volumes_Å3": {"Ti": 10.5, "Pd": 19.1, "Cu": 12.8}}, "ground_state": {"method": "r²SCAN", "program": "our DFT code", "energy_above_hull_meV_per_atom": 45, "magnetic_order": "antiferromagnetic", "kind_of_order_is_decided_in_this_method": false}, "notes_on_the_results": {"notes": ["The remaining notes are on the crystal's structure and ground state.", "The magnetic order is undecided, since the lowest states are too close to rank with confidence."]}, "run_times": {"this_property": ["Our DFT code, r²SCAN single point with Bader charges (24 atoms, 270 k-points, spin-polarised): 1.7 min on 16 vCPUs (AMD EPYC)."]}}